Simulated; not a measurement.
{"formula": "Na2ZnGe2Se6", "space_group": "I4/mcm", "property": "formation and cohesive energy", "units": {"formation energy": "eV per atom", "cohesive energy": "eV per atom"}, "notes": ["The measured volume is a single paper's, mostly at room temperature, and other papers' can differ from it by 1 or 2%.", "These energies are for 0 K, without zero-point motion, and without spin–orbit coupling unless their method names it.", "The starting structure is a measured one from the Crystallography Open Database, with 22 atoms in the primitive cell.", "A method without structure_from relaxed the crystal itself. Its time sums all of its runs on this crystal, with any search of magnetic orders. A method with structure_from starts from that ground state, whose runs its time leaves out, and so does one with relaxed_again_from, which then relaxes the crystal by its own method. Runs on elements and free atoms, which many crystals share, are mostly left out too. Machines differ, so like runs' times can differ severalfold. K-points are counted before symmetry."], "calculated": {"the local density approximation": [{"method": "LDA", "program": "our DFT code", "notes": ["Its PAW files were made for PBE, and in tests two programs' LDA formation energies typically differed by 0.01 eV per atom, and by 0.02 in oxides."], "values": {"formation energy": -0.583}, "volume_above_measured_percent": -6.7, "vCPU_hours": 0.16, "longest_run": "Our DFT code, LDA relaxation (22 atoms, 3×3×3 k-mesh, 7 steps): 29 s on 4 vCPUs (AMD EPYC)"}], "GGAs": [{"method": "AM05", "program": "VASP 6.6.1", "values": {"formation energy": -0.61}, "volume_above_measured_percent": 3.9}, {"method": "BLYP", "program": "our DFT code", "values": {"formation energy": -0.643}, "volume_above_measured_percent": 17.8, "vCPU_hours": 0.2, "longest_run": "Our DFT code, BLYP relaxation (22 atoms, 16 k-points, 6 steps): 31 s on 4 vCPUs (AMD EPYC)"}, {"method": "PBE", "program": "VASP 6.6.1", "values": {"formation energy": -0.622}, "volume_above_measured_percent": 8.2}, {"method": "PBE", "program": "our DFT code", "values": {"formation energy": -0.625}, "volume_above_measured_percent": 7.5, "vCPU_hours": 0.16, "longest_run": "Our DFT code, PBE relaxation (22 atoms, 16 k-points, 7 steps): 29 s on 4 vCPUs (AMD EPYC)"}, {"method": "PBEsol", "program": "our DFT code", "values": {"formation energy": -0.598}, "volume_above_measured_percent": -1.2, "vCPU_hours": 0.16, "longest_run": "Our DFT code, PBEsol relaxation (22 atoms, 16 k-points, 8 steps): 29 s on 4 vCPUs (AMD EPYC)"}, {"method": "PBEsol", "program": "VASP 6.6.1", "values": {"formation energy": -0.595}, "volume_above_measured_percent": -0.9}, {"method": "revPBE", "program": "our DFT code", "values": {"formation energy": -0.61}, "volume_above_measured_percent": 14.8, "vCPU_hours": 0.27, "longest_run": "Our DFT code, revPBE single point with band energies (22 atoms, 16 k-points, bands at 32 k-points): 34 s on 16 vCPUs (Intel Xeon)"}, {"method": "RPBE", "program": "our DFT code", "values": {"formation energy": -0.605}, "volume_above_measured_percent": 16.6, "vCPU_hours": 0.18, "longest_run": "Our DFT code, RPBE relaxation (22 atoms, 16 k-points, 7 steps): 31 s on 4 vCPUs (AMD EPYC)"}], "GGAs with dispersion forces": [{"method": "BEEF-vdW", "program": "VASP 6.6.1", "values": {"formation energy": -0.628}, "volume_above_measured_percent": 8.4}, {"method": "optB86b-vdW", "program": "VASP 6.6.1", "values": {"formation energy": -0.606}, "volume_above_measured_percent": 0.6}, {"method": "optB88-vdW", "program": "VASP 6.6.1", "values": {"formation energy": -0.623}, "volume_above_measured_percent": 2.6}, {"method": "PBE+D3", "program": "our DFT code", "values": {"formation energy": -0.607}, "volume_above_measured_percent": -2.6, "vCPU_hours": 0.2, "longest_run": "Our DFT code, PBE+D3 relaxation (22 atoms, 16 k-points, 6 steps): 27 s on 4 vCPUs (AMD EPYC)"}, {"method": "rev-vdW-DF2", "program": "VASP 6.6.1", "values": {"formation energy": -0.598}, "volume_above_measured_percent": 1.5}, {"method": "revPBE+D3", "program": "our DFT code", "values": {"formation energy": -0.607}, "volume_above_measured_percent": -5.7, "vCPU_hours": 0.18, "longest_run": "Our DFT code, revPBE+D3 relaxation (22 atoms, 16 k-points, 7 steps): 27 s on 4 vCPUs (AMD EPYC)"}, {"method": "rVV10", "program": "VASP 6.6.1", "values": {"formation energy": -0.584}, "volume_above_measured_percent": 4.2}, {"method": "vdW-DF-cx", "program": "VASP 6.6.1", "values": {"formation energy": -0.598}, "volume_above_measured_percent": -1.0}, {"method": "vdW-DF2", "program": "VASP 6.6.1", "values": {"formation energy": -0.618}, "volume_above_measured_percent": 14.2}, {"method": "vdW-DF3-opt2", "program": "VASP 6.6.1", "values": {"formation energy": -0.59}, "volume_above_measured_percent": 0.1}], "meta-GGAs": [{"method": "LAK", "program": "VASP 6.6.1", "values": {"formation energy": -0.725}, "volume_above_measured_percent": 7.9}, {"method": "MS2", "program": "VASP 6.6.1", "values": {"formation energy": -0.664}, "volume_above_measured_percent": 1.7}, {"method": "OFR2", "program": "VASP 6.6.1", "notes": ["In our tests this functional took one or more elements, which it isn't run on, to energies that seem too low by over 0.1 eV per atom. A compound could do the same."], "values": {"formation energy": -0.645}, "volume_above_measured_percent": -1.1}, {"method": "revTPSS", "program": "VASP 6.6.1", "notes": ["In our tests this functional took one or more elements, which it isn't run on, to energies that seem too low by over 0.1 eV per atom. A compound could do the same."], "values": {"formation energy": -0.661}, "volume_above_measured_percent": 1.8}, {"method": "r²SCAN", "program": "our DFT code", "values": {"formation energy": -0.736, "cohesive energy": 3.15}, "volume_above_measured_percent": 3.5, "vCPU_hours": 0.12, "longest_run": "Our DFT code, r²SCAN single point (22 atoms, 16 k-points, spin-polarised): 16 s on 4 vCPUs (AMD EPYC)"}, {"method": "r²SCAN", "program": "VASP 6.6.1", "values": {"formation energy": -0.737, "cohesive energy": 3.15}, "volume_above_measured_percent": 3.2}, {"method": "r²SCAN", "program": "ABINIT 10.8.3", "values": {"formation energy": -0.732}, "volume_above_measured_percent": 3.8}, {"method": "r²SCAN+D3", "program": "our DFT code", "values": {"formation energy": -0.731}, "volume_above_measured_percent": -0.8, "vCPU_hours": 0.25, "longest_run": "Our DFT code, r²SCAN+D3 relaxation (22 atoms, 16 k-points, 7 steps): 35 s on 4 vCPUs (AMD EPYC)"}, {"method": "r²SCAN+D4", "program": "our DFT code", "values": {"formation energy": -0.734}, "volume_above_measured_percent": 0.4, "vCPU_hours": 0.2, "longest_run": "Our DFT code, r²SCAN+D4 relaxation (22 atoms, 16 k-points, 7 steps): 34 s on 4 vCPUs (AMD EPYC)"}, {"method": "r²SCAN+rVV10", "program": "our DFT code", "values": {"formation energy": -0.721, "cohesive energy": 3.29}, "volume_above_measured_percent": -0.4, "vCPU_hours": 0.24, "longest_run": "Our DFT code, r²SCAN+rVV10 single point with band energies (22 atoms, 3×3×3 k-mesh, bands at 17 k-points): 18 s on 16 vCPUs (Intel Xeon)"}, {"method": "r²SCAN-L", "program": "VASP 6.6.1", "notes": ["In our tests this functional took one or more elements, which it isn't run on, to energies that seem too low by over 0.1 eV per atom. A compound could do the same."], "values": {"formation energy": -0.696}, "volume_above_measured_percent": 3.1}, {"method": "SCAN", "program": "VASP 6.6.1", "values": {"formation energy": -0.696}, "volume_above_measured_percent": 2.1}], "hybrid functionals": [{"method": "B3LYP", "program": "our DFT code", "values": {"formation energy": -0.736}, "volume_above_measured_percent": 13.6, "vCPU_hours": 1.4, "longest_run": "Our DFT code, B3LYP single point with band energies (22 atoms, 16 k-points, bands at 3 k-points): 2.7 min on 16 vCPUs (Intel Xeon)"}, {"method": "HSE06", "program": "our DFT code", "values": {"formation energy": -0.722}, "volume_above_measured_percent": 5.6, "vCPU_hours": 0.98, "longest_run": "Our DFT code, HSE06 relaxation (22 atoms, 9 k-points, 7 steps): 96 s on 16 vCPUs (AMD EPYC)"}, {"method": "HSE06", "program": "VASP 6.6.1", "values": {"formation energy": -0.723}, "volume_above_measured_percent": 5.6}, {"method": "HSE06+D3", "program": "our DFT code", "values": {"formation energy": -0.719}, "volume_above_measured_percent": -5.6, "vCPU_hours": 1.2, "longest_run": "Our DFT code, HSE06 single point with band energies (22 atoms, 3×3×3 k-mesh, bands at 5 k-points): 92 s on 16 vCPUs (Intel Xeon)"}, {"method": "HSEsol", "program": "our DFT code", "values": {"formation energy": -0.718}, "volume_above_measured_percent": 0.0, "vCPU_hours": 2.2, "longest_run": "Our DFT code, HSEsol relaxation (22 atoms, 9 k-points, 6 steps): 4.0 min on 16 vCPUs (AMD EPYC)"}, {"method": "PBE0", "program": "our DFT code", "values": {"formation energy": -0.73}, "volume_above_measured_percent": 5.3, "vCPU_hours": 0.94, "longest_run": "Our DFT code, PBE0 single point with band energies (22 atoms, 16 k-points, bands at 3 k-points): 87 s on 16 vCPUs (Intel Xeon)"}, {"method": "r²SCAN0", "program": "our DFT code", "values": {"formation energy": -0.8}, "volume_above_measured_percent": 3.1, "vCPU_hours": 0.9, "longest_run": "Our DFT code, r²SCAN0 relaxation (22 atoms, 9 k-points, 5 steps): 82 s on 16 vCPUs (Intel Xeon)"}, {"method": "r²SCANh", "program": "our DFT code", "values": {"formation energy": -0.764}, "volume_above_measured_percent": 3.4, "vCPU_hours": 0.99, "longest_run": "Our DFT code, r²SCANh single point with band energies (22 atoms, 16 k-points, bands at 3 k-points): 2.0 min on 16 vCPUs (Intel Xeon)"}]}}